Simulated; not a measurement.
{"formula": "Sr2PdPt", "space_group": "P2_1/m", "property": "Bader charges", "method": {"name": "r²SCAN, with Bader's analysis of the density", "program": "our DFT code", "known_error": "In our tests on over 100 crystals, our DFT code's and VASP's mean charges of an element differed by 0.01 e in the median, and by about 0.3 e at most, in perchlorates, where our DFT code's match a calculation with all the electrons."}, "notes": ["A Bader charge is not an oxidation state: in a salt it's usually smaller, and in an alloy it also counts how the atoms share the space.", "Our own script averages the atoms' charges, and gives any maximum of the density on a bond between two like atoms of a non-metal or metalloid to those atoms.", "Electrons between the atoms, as in an electride, count as an atom's unless the density has a maximum there.", "The values leave out spin–orbit coupling."], "values": {"mean_charges_e": {"Sr": 1.32, "Pd": -1.13, "Pt": -1.52}, "mean_basin_volumes_Å3": {"Sr": 20.1, "Pd": 31.6, "Pt": 34.9}}, "structure": {"cell": {"a": 5.987, "b": 4.504, "c": 8.462, "beta": 110.72}, "sites": [["Sr", "2e", 0.2182, 0.25, 0.433], ["Sr", "2e", 0.2228, 0.25, 0.9273], ["Pd", "2e", 0.6436, 0.25, 0.7852], ["Pt", "2e", 0.6426, 0.25, 0.2858]], "relaxed_in": "r²SCAN", "starting_structure": "a calculated one from the Alexandria database"}, "ground_state": {"method": "r²SCAN", "program": "our DFT code", "energy_above_hull_meV_per_atom": 7, "magnetic_order": "none"}, "run_times": {"this_property": ["Our DFT code, r²SCAN single point with Bader charges (8 atoms, 420 k-points): 14 s on 16 vCPUs (AMD EPYC)."]}}